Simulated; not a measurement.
{"material": "amorphous B₂Hf₂O₇ on GaN", "family": "amorphous insulators on GaN and silicon carbide", "design": {"channel": "GaN", "host": "Hf", "guest": "B", "share": 0.5, "nitrogen": 0}, "what": "one periodic stack of amorphous B₂Hf₂O₇ and GaN(0001), with two interfaces", "formula": "Ga120Hf22B22H18N120O86", "method": "Quenched from the melt with the learned potential PET-MAD, and partly relaxed in r²SCAN with the channel's inner planes held. The barriers use this stack's line-up, HSE06 edges for the channel, and dielectric-dependent PBE0 edges for the vibrating glass. The channel is two mirrored halves, whose backs are capped with hydrogen and face each other across a gap.", "check_against_measurements": {"summary": "Barriers for holes were compared with 18 photoemission values from three groups, mostly of simple oxides on GaN. A change of insulator within one group's values was 0.63 eV off, against 1.03 eV for predicting no change, but among the metal oxides alone it was hardly better than predicting no change. Barriers for electrons failed the same check (1.6 eV off, no better than no change), and oxynitrides, the interface's own dipole and the other properties are unchecked.", "properties": {"barrier for holes": {"bar": "missed, with an error in a change of 0.63 eV, where 0.5 was allowed and predicting no change gives 1.03", "least_change_taken_as_resolved": "0.65 eV"}}, "failed": {"barrier for electrons": "an error in a change of 1.63 eV, against a bar of 0.50 and 1.60 for predicting no change"}}, "known_limit": "Against 12 measured cases on GaN and SiC, ten of this method's conduction edges were within about 0.8 eV, as often high as low. MgO's was about 3 eV too low, and that of an oxide of Al and Ti 1.5 eV too high. So a change in the barrier for electrons between insulators was no better than predicting none.", "caveats": ["By our own rule, a cell is partly crystallised if its cations' strongest Bragg peak is over half a perfect crystal's. Glassy ones have 0.15 to 0.4 of it, and some lie between.", "The hybrid's gaps of these glasses can miss those of real films by about 2 eV either way. Silica's is 9.9 eV against a measured 8.9 (Afanas'ev and Stesmans, 2000), and MgO's barriers on GaN are 2.3 eV for holes and 0.1 for electrons, against a measured 1.2 and 2.8 (Supardan and colleagues, 2019)."], "against_photoemission": "This very pair wasn't compared. In the check's HfO₂ on GaN, the barrier for holes is 0.31 eV above the median of 2 series of measurements (whose values span 1.3 eV). This design may miss by another amount.", "quench_ps": 13.8, "partly_crystallised": false, "strongest_bragg_peak_of_the_cations": 0.181, "barriers_ev": {"electrons": 2.872, "holes": 1.299}, "r2scan_gap_at_one_k_point_ev": 1.996, "largest_force_left_ev_angstrom": 0.071, "structure_from_learned_potential": {"lattice_angstrom": [[9.567, 5.524, 0.0], [-9.567, 5.524, 0.0], [0.0, 0.0, 45.761]], "sites_fractional": [["Ga", 0.0017, 0.4985, 0.6098], ["Ga", 0.1618, 0.8287, 0.614], ["Ga", 0.9971, 0.0026, 0.613], ["Ga", 0.1687, 0.3353, 0.6145], ["Ga", 0.3337, 0.6671, 0.6113], ["Ga", 0.3345, 0.1689, 0.6129], ["Ga", 0.4921, 0.4921, 0.6104], ["Ga", 0.6626, 0.8231, 0.6153], ["Ga", 0.5042, 0.0021, 0.6121], ["Ga", 0.669, 0.3431, 0.6131], ["Ga", 0.8373, 0.6668, 0.6094], ["Ga", 0.8254, 0.1602, 0.6116], ["N", 0.1671, 0.669, 0.5982], ["N", 0.3307, 0.9969, 0.6013], ["N", 0.1662, 0.1681, 0.5995], ["N", 0.3287, 0.4981, 0.5974], ["N", 0.5033, 0.8337, 0.5991], ["N", 0.4998, 0.3302, 0.5976], ["N", 0.6644, 0.6595, 0.5992], ["N", 0.8263, 0.9928, 0.5993], ["N", 0.6678, 0.175, 0.5988], ["N", 0.8365, 0.5002, 0.597], ["N", 0.0014, 0.8377, 0.5988], ["N", 0.9973, 0.3276, 0.5999], ["Ga", 0.1673, 0.6678, 0.5558], ["Ga", 0.3328, 0.9995, 0.5571], ["Ga", 0.1669, 0.1675, 0.5567], ["Ga", 0.332, 0.4992, 0.5556], ["Ga", 0.5012, 0.8333, 0.5565], ["Ga", 0.5002, 0.3327, 0.5557], ["Ga", 0.6659, 0.6662, 0.5562], ["Ga", 0.832, 0.9981, 0.5566], ["Ga", 0.667, 0.1686, 0.5562], ["Ga", 0.833, 0.4991, 0.5552], ["Ga", 0.0011, 0.8347, 0.5561], ["Ga", 0.0003, 0.3322, 0.5565], ["N", 0.0, 0.5, 0.5424], ["N", 0.1667, 0.8333, 0.5424], ["N", 0.0, 0.0, 0.5424], ["N", 0.1667, 0.3333, 0.5424], ["N", 0.3333, 0.6667, 0.5424], ["N", 0.3333, 0.1667, 0.5424], ["N", 0.5, 0.5, 0.5424], ["N", 0.6667, 0.8333, 0.5424], ["N", 0.5, 0.0, 0.5424], ["N", 0.6667, 0.3333, 0.5424], ["N", 0.8333, 0.6667, 0.5424], ["N", 0.8333, 0.1667, 0.5424], ["Ga", 0.0, 0.5, 0.4996], ["Ga", 0.1667, 0.8333, 0.4996], ["Ga", 0.0, 0.0, 0.4996], ["Ga", 0.1667, 0.3333, 0.4996], ["Ga", 0.3333, 0.6667, 0.4996], ["Ga", 0.3333, 0.1667, 0.4996], ["Ga", 0.5, 0.5, 0.4996], ["Ga", 0.6667, 0.8333, 0.4996], ["Ga", 0.5, 0.0, 0.4996], ["Ga", 0.6667, 0.3333, 0.4996], ["Ga", 0.8333, 0.6667, 0.4996], ["Ga", 0.8333, 0.1667, 0.4996], ["N", 0.1667, 0.6667, 0.4856], ["N", 0.3333, 1.0, 0.4856], ["N", 0.1667, 0.1667, 0.4856], ["N", 0.3333, 0.5, 0.4856], ["N", 0.5, 0.8333, 0.4856], ["N", 0.5, 0.3333, 0.4856], ["N", 0.6667, 0.6667, 0.4856], ["N", 0.8333, 1.0, 0.4856], ["N", 0.6667, 0.1667, 0.4856], ["N", 0.8333, 0.5, 0.4856], ["N", 0.0, 0.8333, 0.4856], ["N", 1.0, 0.3333, 0.4856], ["Ga", 0.1667, 0.6667, 0.4429], ["Ga", 0.3333, 1.0, 0.4429], ["Ga", 0.1667, 0.1667, 0.4429], ["Ga", 0.3333, 0.5, 0.4429], ["Ga", 0.5, 0.8333, 0.4429], ["Ga", 0.5, 0.3333, 0.4429], ["Ga", 0.6667, 0.6667, 0.4429], ["Ga", 0.8333, 1.0, 0.4429], ["Ga", 0.6667, 0.1667, 0.4429], ["Ga", 0.8333, 0.5, 0.4429], ["Ga", 0.0, 0.8333, 0.4429], ["Ga", 1.0, 0.3333, 0.4429], ["N", 0.0, 0.5, 0.4289], ["N", 0.1667, 0.8333, 0.4289], ["N", 0.0, 0.0, 0.4289], ["N", 0.1667, 0.3333, 0.4289], ["N", 0.3333, 0.6667, 0.4289], ["N", 0.3333, 0.1667, 0.4289], ["N", 0.5, 0.5, 0.4289], ["N", 0.6667, 0.8333, 0.4289], ["N", 0.5, 0.0, 0.4289], ["N", 0.6667, 0.3333, 0.4289], ["N", 0.8333, 0.6667, 0.4289], ["N", 0.8333, 0.1667, 0.4289], ["Ga", 0.0, 0.5, 0.3861], ["Ga", 0.1667, 0.8333, 0.3861], ["Ga", 0.0, 0.0, 0.3861], ["Ga", 0.1667, 0.3333, 0.3861], ["Ga", 0.3333, 0.6667, 0.3861], ["Ga", 0.3333, 0.1667, 0.3861], ["Ga", 0.5, 0.5, 0.3861], ["Ga", 0.6667, 0.8333, 0.3861], ["Ga", 0.5, 0.0, 0.3861], ["Ga", 0.6667, 0.3333, 0.3861], ["Ga", 0.8333, 0.6667, 0.3861], ["Ga", 0.8333, 0.1667, 0.3861], ["N", 0.1667, 0.6667, 0.3721], ["N", 0.3333, 1.0, 0.3721], ["N", 0.1667, 0.1667, 0.3721], ["N", 0.3333, 0.5, 0.3721], ["N", 0.5, 0.8333, 0.3721], ["N", 0.5, 0.3333, 0.3721], ["N", 0.6667, 0.6667, 0.3721], ["N", 0.8333, 1.0, 0.3721], ["N", 0.6667, 0.1667, 0.3721], ["N", 0.8333, 0.5, 0.3721], ["N", 0.0, 0.8333, 0.3721], ["N", 1.0, 0.3333, 0.3721], ["H", 0.3333, 1.0, 0.3498], ["H", 0.1667, 0.1667, 0.3498], ["H", 0.3333, 0.5, 0.3498], ["H", 0.5, 0.8333, 0.3498], ["H", 0.6667, 0.6667, 0.3498], ["H", 0.6667, 0.1667, 0.3498], ["H", 0.8333, 0.5, 0.3498], ["H", 0.0, 0.8333, 0.3498], ["H", 1.0, 0.3333, 0.3498], ["Ga", 0.9923, 0.4956, 0.9961], ["Ga", 0.1641, 0.8376, 0.9988], ["Ga", 0.9926, 0.9981, 0.001], ["Ga", 0.1665, 0.3343, 1.0], ["Ga", 0.3312, 0.666, 0.9992], ["Ga", 0.3375, 0.174, 0.9969], ["Ga", 0.4988, 0.4981, 0.9998], ["Ga", 0.6611, 0.8283, 0.0031], ["Ga", 0.501, 0.9993, 0.0037], ["Ga", 0.6621, 0.3274, 0.0014], ["Ga", 0.8299, 0.664, 0.9999], ["Ga", 0.8283, 0.1613, 0.0018], ["N", 0.1603, 0.6646, 0.0115], ["N", 0.3324, 0.0045, 0.0133], ["N", 0.1651, 0.1658, 0.0124], ["N", 0.3315, 0.5009, 0.0135], ["N", 0.493, 0.8278, 0.0158], ["N", 0.4994, 0.333, 0.0149], ["N", 0.6651, 0.6619, 0.0149], ["N", 0.8276, 0.9968, 0.0157], ["N", 0.6675, 0.1643, 0.0162], ["N", 0.8309, 0.4963, 0.0132], ["N", 0.9973, 0.8336, 0.0134], ["N", 0.9971, 0.3318, 0.0126], ["Ga", 0.1655, 0.6661, 0.0554], ["Ga", 0.3326, 0.0014, 0.0562], ["Ga", 0.1675, 0.1669, 0.0559], ["Ga", 0.3338, 0.5007, 0.0564], ["Ga", 0.4986, 0.8319, 0.0576], ["Ga", 0.4996, 0.3329, 0.0568], ["Ga", 0.6666, 0.6651, 0.057], ["Ga", 0.8327, 0.9998, 0.0577], ["Ga", 0.6672, 0.1667, 0.058], ["Ga", 0.8336, 0.4994, 0.0561], ["Ga", 0.9998, 0.8332, 0.0564], ["Ga", 0.9999, 0.334, 0.0561], ["N", 0.0, 0.5, 0.0707], ["N", 0.1667, 0.8333, 0.0707], ["N", 0.0, 0.0, 0.0707], ["N", 0.1667, 0.3333, 0.0707], ["N", 0.3333, 0.6667, 0.0707], ["N", 0.3333, 0.1667, 0.0707], ["N", 0.5, 0.5, 0.0707], ["N", 0.6667, 0.8333, 0.0707], ["N", 0.5, 0.0, 0.0707], ["N", 0.6667, 0.3333, 0.0707], ["N", 0.8333, 0.6667, 0.0707], ["N", 0.8333, 0.1667, 0.0707], ["Ga", 0.0, 0.5, 0.1135], ["Ga", 0.1667, 0.8333, 0.1135], ["Ga", 0.0, 0.0, 0.1135], ["Ga", 0.1667, 0.3333, 0.1135], ["Ga", 0.3333, 0.6667, 0.1135], ["Ga", 0.3333, 0.1667, 0.1135], ["Ga", 0.5, 0.5, 0.1135], ["Ga", 0.6667, 0.8333, 0.1135], ["Ga", 0.5, 0.0, 0.1135], ["Ga", 0.6667, 0.3333, 0.1135], ["Ga", 0.8333, 0.6667, 0.1135], ["Ga", 0.8333, 0.1667, 0.1135], ["N", 0.1667, 0.6667, 0.1275], ["N", 0.3333, 1.0, 0.1275], ["N", 0.1667, 0.1667, 0.1275], ["N", 0.3333, 0.5, 0.1275], ["N", 0.5, 0.8333, 0.1275], ["N", 0.5, 0.3333, 0.1275], ["N", 0.6667, 0.6667, 0.1275], ["N", 0.8333, 1.0, 0.1275], ["N", 0.6667, 0.1667, 0.1275], ["N", 0.8333, 0.5, 0.1275], ["N", 0.0, 0.8333, 0.1275], ["N", 1.0, 0.3333, 0.1275], ["Ga", 0.1667, 0.6667, 0.1703], ["Ga", 0.3333, 1.0, 0.1703], ["Ga", 0.1667, 0.1667, 0.1703], ["Ga", 0.3333, 0.5, 0.1703], ["Ga", 0.5, 0.8333, 0.1703], ["Ga", 0.5, 0.3333, 0.1703], ["Ga", 0.6667, 0.6667, 0.1703], ["Ga", 0.8333, 1.0, 0.1703], ["Ga", 0.6667, 0.1667, 0.1703], ["Ga", 0.8333, 0.5, 0.1703], ["Ga", 0.0, 0.8333, 0.1703], ["Ga", 1.0, 0.3333, 0.1703], ["N", 0.0, 0.5, 0.1843], ["N", 0.1667, 0.8333, 0.1843], ["N", 0.0, 0.0, 0.1843], ["N", 0.1667, 0.3333, 0.1843], ["N", 0.3333, 0.6667, 0.1843], ["N", 0.3333, 0.1667, 0.1843], ["N", 0.5, 0.5, 0.1843], ["N", 0.6667, 0.8333, 0.1843], ["N", 0.5, 0.0, 0.1843], ["N", 0.6667, 0.3333, 0.1843], ["N", 0.8333, 0.6667, 0.1843], ["N", 0.8333, 0.1667, 0.1843], ["Ga", 0.0, 0.5, 0.227], ["Ga", 0.1667, 0.8333, 0.227], ["Ga", 0.0, 0.0, 0.227], ["Ga", 0.1667, 0.3333, 0.227], ["Ga", 0.3333, 0.6667, 0.227], ["Ga", 0.3333, 0.1667, 0.227], ["Ga", 0.5, 0.5, 0.227], ["Ga", 0.6667, 0.8333, 0.227], ["Ga", 0.5, 0.0, 0.227], ["Ga", 0.6667, 0.3333, 0.227], ["Ga", 0.8333, 0.6667, 0.227], ["Ga", 0.8333, 0.1667, 0.227], ["N", 0.1667, 0.6667, 0.241], ["N", 0.3333, 1.0, 0.241], ["N", 0.1667, 0.1667, 0.241], ["N", 0.3333, 0.5, 0.241], ["N", 0.5, 0.8333, 0.241], ["N", 0.5, 0.3333, 0.241], ["N", 0.6667, 0.6667, 0.241], ["N", 0.8333, 1.0, 0.241], ["N", 0.6667, 0.1667, 0.241], ["N", 0.8333, 0.5, 0.241], ["N", 0.0, 0.8333, 0.241], ["N", 1.0, 0.3333, 0.241], ["H", 0.3333, 1.0, 0.2633], ["H", 0.1667, 0.1667, 0.2633], ["H", 0.3333, 0.5, 0.2633], ["H", 0.5, 0.8333, 0.2633], ["H", 0.6667, 0.6667, 0.2633], ["H", 0.6667, 0.1667, 0.2633], ["H", 0.8333, 0.5, 0.2633], ["H", 0.0, 0.8333, 0.2633], ["H", 1.0, 0.3333, 0.2633], ["O", 0.6229, 0.9935, 0.8693], ["Hf", 0.3571, 0.952, 0.7385], ["B", 0.2482, 0.6147, 0.7362], ["O", 0.5183, 0.6667, 0.697], ["B", 0.7296, 0.5402, 0.6619], ["B", 0.945, 0.4187, 0.929], ["O", 0.6593, 0.778, 0.6542], ["O", 0.5381, 0.7448, 0.7862], ["O", 0.155, 0.4146, 0.853], ["B", 0.9219, 0.0981, 0.9498], ["Hf", 0.7798, 0.0671, 0.8364], ["O", 0.6492, 0.8346, 0.8329], ["O", 0.5202, 0.9863, 0.964], ["O", 0.8004, 0.1203, 0.6526], ["O", 0.7323, 0.7197, 0.9277], ["O", 0.4264, 0.9106, 0.8322], ["O", 0.5861, 0.2738, 0.7833], ["O", 0.1152, 0.1318, 0.6986], ["O", 0.6793, 0.8963, 0.9183], ["Hf", 0.0404, 0.2651, 0.8811], ["B", 0.4638, 0.3523, 0.9474], ["O", 0.2512, 0.9407, 0.8766], ["Hf", 0.8836, 0.6321, 0.8227], ["B", 0.9933, 0.6539, 0.6621], ["O", 0.5368, 0.3673, 0.9215], ["O", 0.2099, 0.5608, 0.7072], ["O", 0.6462, 0.0049, 0.6928], ["O", 0.7768, 0.789, 0.8727], ["Hf", 0.0949, 0.9278, 0.7826], ["O", 0.157, 0.1825, 0.8593], ["Hf", 0.263, 0.5609, 0.9206], ["O", 0.4272, 0.9618, 0.7821], ["O", 0.9619, 0.9734, 0.7573], ["O", 0.5403, 0.1145, 0.7358], ["B", 0.147, 0.2911, 0.9341], ["O", 0.2255, 0.3547, 0.9098], ["Hf", 0.6442, 0.1351, 0.7734], ["O", 0.9529, 0.0083, 0.9619], ["O", 0.611, 0.2364, 0.8777], ["O", 0.6429, 0.2689, 0.9637], ["B", 0.6627, 0.0501, 0.665], ["O", 0.9974, 0.0205, 0.653], ["O", 0.6735, 0.4092, 0.6513], ["Hf", 0.9846, 0.191, 0.6794], ["B", 0.6845, 0.8057, 0.9386], ["O", 0.2137, 0.7154, 0.9099], ["O", 0.8719, 0.2618, 0.8607], ["B", 0.6165, 0.848, 0.8048], ["O", 0.2247, 0.8988, 0.8107], ["O", 0.2668, 0.0184, 0.7064], ["O", 0.2887, 0.0847, 0.7604], ["O", 0.6888, 0.9896, 0.7962], ["O", 0.0188, 0.9175, 0.8819], ["O", 0.9441, 0.8531, 0.7121], ["O", 0.0484, 0.4345, 0.9086], ["Hf", 0.4083, 0.2394, 0.7954], ["Hf", 0.1998, 0.316, 0.8247], ["O", 0.0142, 0.1777, 0.9264], ["Hf", 0.6055, 0.8068, 0.8791], ["O", 0.4255, 0.4059, 0.8213], ["O", 0.432, 0.4464, 0.6487], ["O", 0.6785, 0.5641, 0.8164], ["O", 0.1818, 0.1226, 0.8045], ["B", 0.5654, 0.4891, 0.8341], ["B", 0.2641, 0.4028, 0.7587], ["O", 0.3313, 0.6515, 0.6501], ["O", 0.1052, 0.7965, 0.6553], ["O", 0.3635, 0.768, 0.7342], ["B", 0.3592, 0.92, 0.8089], ["Hf", 0.4645, 0.0451, 0.8666], ["O", 0.3854, 0.1383, 0.8363], ["O", 0.4697, 0.0201, 0.9125], ["O", 0.5817, 0.4827, 0.8632], ["B", 0.9782, 0.4805, 0.6797], ["O", 0.8626, 0.6473, 0.6504], ["Hf", 0.5407, 0.742, 0.7434], ["O", 0.1571, 0.2955, 0.7376], ["B", 0.8755, 0.8656, 0.7361], ["B", 0.7986, 0.3108, 0.8433], ["O", 0.1336, 0.5916, 0.7553], ["B", 0.8938, 0.9119, 0.8758], ["Hf", 0.3185, 0.525, 0.6793], ["O", 0.3663, 0.2217, 0.9577], ["O", 0.8141, 0.4403, 0.845], ["Hf", 0.2801, 0.2083, 0.726], ["O", 0.025, 0.6861, 0.8549], ["O", 0.3828, 0.3483, 0.694], ["O", 0.8101, 0.3422, 0.9181], ["O", 0.9796, 0.8568, 0.8195], ["O", 0.1725, 0.3715, 0.784], ["O", 0.3301, 0.6812, 0.9573], ["O", 0.9783, 0.6414, 0.7849], ["B", 0.8174, 0.6683, 0.9347], ["O", 0.6497, 0.9557, 0.7414], ["O", 0.3658, 0.3513, 0.7613], ["Hf", 0.6781, 0.4234, 0.8919], ["O", 0.1931, 0.8722, 0.9588], ["O", 0.8461, 0.2394, 0.7625], ["O", 0.5481, 0.0247, 0.6503], ["O", 0.1399, 0.8108, 0.7534], ["O", 0.4916, 0.4753, 0.9604], ["O", 0.9708, 0.1692, 0.8122], ["Hf", 0.3449, 0.8656, 0.9405], ["Hf", 0.6529, 0.1497, 0.9359], ["O", 0.722, 0.2091, 0.8223], ["O", 0.8679, 0.0956, 0.7164], ["O", 0.3437, 0.1955, 0.6528], ["O", 0.8945, 0.0382, 0.8707], ["O", 0.4228, 0.6572, 0.8944], ["O", 0.1538, 0.3424, 0.6556], ["O", 0.865, 0.6233, 0.9097], ["O", 0.6328, 0.796, 0.9649], ["O", 0.99, 0.4749, 0.9557], ["O", 0.863, 0.6589, 0.961], ["O", 0.9678, 0.5921, 0.691], ["B", 0.6209, 0.6846, 0.6765], ["O", 0.013, 0.5368, 0.6496], ["Hf", 0.0681, 0.7594, 0.8925], ["Hf", 0.9848, 0.1884, 0.7678], ["B", 0.7248, 0.0233, 0.7172], ["O", 0.9515, 0.3546, 0.687], ["O", 0.7393, 0.7769, 0.7399], ["Hf", 0.0884, 0.9487, 0.6835], ["Hf", 0.1676, 0.0116, 0.846], ["B", 0.3915, 0.3241, 0.6646], ["O", 0.3319, 0.5475, 0.7485], ["B", 0.0834, 0.6735, 0.7643], ["O", 0.6675, 0.5898, 0.6797], ["O", 0.824, 0.1358, 0.9583], ["O", 0.1796, 0.3617, 0.9592]]}, "structure_after_r2scan": {"lattice_angstrom": [[9.567, 5.524, 0.0], [-9.567, 5.524, 0.0], [0.0, 0.0, 45.761]], "sites_fractional": [["Ga", 0.0023, 0.4993, 0.6103], ["Ga", 0.1624, 0.8296, 0.6143], ["Ga", 0.9977, 0.0038, 0.6134], ["Ga", 0.169, 0.3361, 0.6149], ["Ga", 0.3348, 0.6682, 0.6118], ["Ga", 0.335, 0.1699, 0.6132], ["Ga", 0.4924, 0.4928, 0.6105], ["Ga", 0.664, 0.8237, 0.6158], ["Ga", 0.5042, 0.0028, 0.6124], ["Ga", 0.6697, 0.3439, 0.6136], ["Ga", 0.8378, 0.6676, 0.6099], ["Ga", 0.8253, 0.1607, 0.6121], ["N", 0.1678, 0.6697, 0.5984], ["N", 0.3311, 0.9978, 0.6013], ["N", 0.167, 0.1691, 0.5995], ["N", 0.329, 0.4988, 0.5976], ["N", 0.5047, 0.8348, 0.5993], ["N", 0.5006, 0.3309, 0.5978], ["N", 0.665, 0.6601, 0.5993], ["N", 0.8267, 0.9938, 0.5996], ["N", 0.6682, 0.1757, 0.5989], ["N", 0.8374, 0.5013, 0.5973], ["N", 0.0016, 0.8384, 0.5991], ["N", 0.9974, 0.3282, 0.6002], ["Ga", 0.1675, 0.668, 0.5561], ["Ga", 0.3327, 0.9996, 0.5572], ["Ga", 0.1669, 0.1677, 0.5569], ["Ga", 0.3319, 0.4993, 0.5558], ["Ga", 0.5014, 0.8335, 0.5568], ["Ga", 0.5004, 0.3327, 0.5559], ["Ga", 0.6661, 0.6663, 0.5564], ["Ga", 0.8319, 0.9982, 0.5568], ["Ga", 0.6672, 0.1688, 0.5564], ["Ga", 0.8331, 0.4992, 0.5554], ["Ga", 0.001, 0.8348, 0.5563], ["Ga", 0.0002, 0.3322, 0.5567], ["N", 0.0, 0.5, 0.5424], ["N", 0.1667, 0.8333, 0.5424], ["N", 0.0, 0.0, 0.5424], ["N", 0.1667, 0.3333, 0.5424], ["N", 0.3333, 0.6667, 0.5424], ["N", 0.3333, 0.1667, 0.5424], ["N", 0.5, 0.5, 0.5424], ["N", 0.6667, 0.8333, 0.5424], ["N", 0.5, 0.0, 0.5424], ["N", 0.6667, 0.3333, 0.5424], ["N", 0.8333, 0.6667, 0.5424], ["N", 0.8333, 0.1667, 0.5424], ["Ga", 0.0, 0.5, 0.4996], ["Ga", 0.1667, 0.8333, 0.4996], ["Ga", 0.0, 0.0, 0.4996], ["Ga", 0.1667, 0.3333, 0.4996], ["Ga", 0.3333, 0.6667, 0.4996], ["Ga", 0.3333, 0.1667, 0.4996], ["Ga", 0.5, 0.5, 0.4996], ["Ga", 0.6667, 0.8333, 0.4996], ["Ga", 0.5, 0.0, 0.4996], ["Ga", 0.6667, 0.3333, 0.4996], ["Ga", 0.8333, 0.6667, 0.4996], ["Ga", 0.8333, 0.1667, 0.4996], ["N", 0.1667, 0.6667, 0.4856], ["N", 0.3333, 1.0, 0.4856], ["N", 0.1667, 0.1667, 0.4856], ["N", 0.3333, 0.5, 0.4856], ["N", 0.5, 0.8333, 0.4856], ["N", 0.5, 0.3333, 0.4856], ["N", 0.6667, 0.6667, 0.4856], ["N", 0.8333, 1.0, 0.4856], ["N", 0.6667, 0.1667, 0.4856], ["N", 0.8333, 0.5, 0.4856], ["N", 0.0, 0.8333, 0.4856], ["N", 1.0, 0.3333, 0.4856], ["Ga", 0.1667, 0.6667, 0.4429], ["Ga", 0.3333, 1.0, 0.4429], ["Ga", 0.1667, 0.1667, 0.4429], ["Ga", 0.3333, 0.5, 0.4429], ["Ga", 0.5, 0.8333, 0.4429], ["Ga", 0.5, 0.3333, 0.4429], ["Ga", 0.6667, 0.6667, 0.4429], ["Ga", 0.8333, 1.0, 0.4429], ["Ga", 0.6667, 0.1667, 0.4429], ["Ga", 0.8333, 0.5, 0.4429], ["Ga", 0.0, 0.8333, 0.4429], ["Ga", 1.0, 0.3333, 0.4429], ["N", 0.0, 0.5, 0.4289], ["N", 0.1667, 0.8333, 0.4289], ["N", 0.0, 0.0, 0.4289], ["N", 0.1667, 0.3333, 0.4289], ["N", 0.3333, 0.6667, 0.4289], ["N", 0.3333, 0.1667, 0.4289], ["N", 0.5, 0.5, 0.4289], ["N", 0.6667, 0.8333, 0.4289], ["N", 0.5, 0.0, 0.4289], ["N", 0.6667, 0.3333, 0.4289], ["N", 0.8333, 0.6667, 0.4289], ["N", 0.8333, 0.1667, 0.4289], ["Ga", 0.0, 0.5, 0.3861], ["Ga", 0.1667, 0.8333, 0.3861], ["Ga", 0.0, 0.0, 0.3861], ["Ga", 0.1667, 0.3333, 0.3861], ["Ga", 0.3333, 0.6667, 0.3861], ["Ga", 0.3333, 0.1667, 0.3861], ["Ga", 0.5, 0.5, 0.3861], ["Ga", 0.6667, 0.8333, 0.3861], ["Ga", 0.5, 0.0, 0.3861], ["Ga", 0.6667, 0.3333, 0.3861], ["Ga", 0.8333, 0.6667, 0.3861], ["Ga", 0.8333, 0.1667, 0.3861], ["N", 0.1667, 0.6667, 0.3721], ["N", 0.3333, 1.0, 0.3721], ["N", 0.1667, 0.1667, 0.3721], ["N", 0.3333, 0.5, 0.3721], ["N", 0.5, 0.8333, 0.3721], ["N", 0.5, 0.3333, 0.3721], ["N", 0.6667, 0.6667, 0.3721], ["N", 0.8333, 1.0, 0.3721], ["N", 0.6667, 0.1667, 0.3721], ["N", 0.8333, 0.5, 0.3721], ["N", 0.0, 0.8333, 0.3721], ["N", 1.0, 0.3333, 0.3721], ["H", 0.3333, 1.0, 0.3498], ["H", 0.1667, 0.1667, 0.3498], ["H", 0.3333, 0.5, 0.3498], ["H", 0.5, 0.8333, 0.3498], ["H", 0.6667, 0.6667, 0.3498], ["H", 0.6667, 0.1667, 0.3498], ["H", 0.8333, 0.5, 0.3498], ["H", 0.0, 0.8333, 0.3498], ["H", 1.0, 0.3333, 0.3498], ["Ga", 0.9962, 0.4982, 0.9965], ["Ga", 0.1677, 0.84, 0.9991], ["Ga", 0.9963, 0.0007, 0.001], ["Ga", 0.1696, 0.3362, 0.0001], ["Ga", 0.3345, 0.6685, 0.9992], ["Ga", 0.3412, 0.1754, 0.9972], ["Ga", 0.5023, 0.4995, 0.0001], ["Ga", 0.6643, 0.8305, 0.0033], ["Ga", 0.5049, 0.0021, 0.0036], ["Ga", 0.6657, 0.3296, 0.0018], ["Ga", 0.833, 0.6671, 0.9999], ["Ga", 0.8315, 0.1631, 0.0015], ["N", 0.1638, 0.6668, 0.0118], ["N", 0.3364, 0.0066, 0.0136], ["N", 0.1691, 0.1681, 0.0126], ["N", 0.3348, 0.5031, 0.0135], ["N", 0.4963, 0.8301, 0.0157], ["N", 0.5025, 0.3342, 0.0152], ["N", 0.6678, 0.6639, 0.015], ["N", 0.8308, 0.9989, 0.0157], ["N", 0.6713, 0.1662, 0.0164], ["N", 0.8345, 0.4996, 0.0132], ["N", 0.0006, 0.8362, 0.0136], ["N", 0.0, 0.3337, 0.0127], ["Ga", 0.166, 0.6664, 0.0554], ["Ga", 0.3333, 0.0017, 0.0563], ["Ga", 0.168, 0.1671, 0.0559], ["Ga", 0.3341, 0.5011, 0.0563], ["Ga", 0.4988, 0.8322, 0.0575], ["Ga", 0.4999, 0.333, 0.0569], ["Ga", 0.6669, 0.6653, 0.057], ["Ga", 0.833, 0.0001, 0.0576], ["Ga", 0.6676, 0.1668, 0.0579], ["Ga", 0.834, 0.5, 0.056], ["Ga", 0.0001, 0.8336, 0.0564], ["Ga", 0.0001, 0.3341, 0.056], ["N", 0.0, 0.5, 0.0707], ["N", 0.1667, 0.8333, 0.0707], ["N", 0.0, 0.0, 0.0707], ["N", 0.1667, 0.3333, 0.0707], ["N", 0.3333, 0.6667, 0.0707], ["N", 0.3333, 0.1667, 0.0707], ["N", 0.5, 0.5, 0.0707], ["N", 0.6667, 0.8333, 0.0707], ["N", 0.5, 0.0, 0.0707], ["N", 0.6667, 0.3333, 0.0707], ["N", 0.8333, 0.6667, 0.0707], ["N", 0.8333, 0.1667, 0.0707], ["Ga", 0.0, 0.5, 0.1135], ["Ga", 0.1667, 0.8333, 0.1135], ["Ga", 0.0, 0.0, 0.1135], ["Ga", 0.1667, 0.3333, 0.1135], ["Ga", 0.3333, 0.6667, 0.1135], ["Ga", 0.3333, 0.1667, 0.1135], ["Ga", 0.5, 0.5, 0.1135], ["Ga", 0.6667, 0.8333, 0.1135], ["Ga", 0.5, 0.0, 0.1135], ["Ga", 0.6667, 0.3333, 0.1135], ["Ga", 0.8333, 0.6667, 0.1135], ["Ga", 0.8333, 0.1667, 0.1135], ["N", 0.1667, 0.6667, 0.1275], ["N", 0.3333, 1.0, 0.1275], ["N", 0.1667, 0.1667, 0.1275], ["N", 0.3333, 0.5, 0.1275], ["N", 0.5, 0.8333, 0.1275], ["N", 0.5, 0.3333, 0.1275], ["N", 0.6667, 0.6667, 0.1275], ["N", 0.8333, 1.0, 0.1275], ["N", 0.6667, 0.1667, 0.1275], ["N", 0.8333, 0.5, 0.1275], ["N", 0.0, 0.8333, 0.1275], ["N", 1.0, 0.3333, 0.1275], ["Ga", 0.1667, 0.6667, 0.1703], ["Ga", 0.3333, 1.0, 0.1703], ["Ga", 0.1667, 0.1667, 0.1703], ["Ga", 0.3333, 0.5, 0.1703], ["Ga", 0.5, 0.8333, 0.1703], ["Ga", 0.5, 0.3333, 0.1703], ["Ga", 0.6667, 0.6667, 0.1703], ["Ga", 0.8333, 1.0, 0.1703], ["Ga", 0.6667, 0.1667, 0.1703], ["Ga", 0.8333, 0.5, 0.1703], ["Ga", 0.0, 0.8333, 0.1703], ["Ga", 1.0, 0.3333, 0.1703], ["N", 0.0, 0.5, 0.1843], ["N", 0.1667, 0.8333, 0.1843], ["N", 0.0, 0.0, 0.1843], ["N", 0.1667, 0.3333, 0.1843], ["N", 0.3333, 0.6667, 0.1843], ["N", 0.3333, 0.1667, 0.1843], ["N", 0.5, 0.5, 0.1843], ["N", 0.6667, 0.8333, 0.1843], ["N", 0.5, 0.0, 0.1843], ["N", 0.6667, 0.3333, 0.1843], ["N", 0.8333, 0.6667, 0.1843], ["N", 0.8333, 0.1667, 0.1843], ["Ga", 0.0, 0.5, 0.227], ["Ga", 0.1667, 0.8333, 0.227], ["Ga", 0.0, 0.0, 0.227], ["Ga", 0.1667, 0.3333, 0.227], ["Ga", 0.3333, 0.6667, 0.227], ["Ga", 0.3333, 0.1667, 0.227], ["Ga", 0.5, 0.5, 0.227], ["Ga", 0.6667, 0.8333, 0.227], ["Ga", 0.5, 0.0, 0.227], ["Ga", 0.6667, 0.3333, 0.227], ["Ga", 0.8333, 0.6667, 0.227], ["Ga", 0.8333, 0.1667, 0.227], ["N", 0.1667, 0.6667, 0.241], ["N", 0.3333, 1.0, 0.241], ["N", 0.1667, 0.1667, 0.241], ["N", 0.3333, 0.5, 0.241], ["N", 0.5, 0.8333, 0.241], ["N", 0.5, 0.3333, 0.241], ["N", 0.6667, 0.6667, 0.241], ["N", 0.8333, 1.0, 0.241], ["N", 0.6667, 0.1667, 0.241], ["N", 0.8333, 0.5, 0.241], ["N", 0.0, 0.8333, 0.241], ["N", 1.0, 0.3333, 0.241], ["H", 0.3333, 1.0, 0.2633], ["H", 0.1667, 0.1667, 0.2633], ["H", 0.3333, 0.5, 0.2633], ["H", 0.5, 0.8333, 0.2633], ["H", 0.6667, 0.6667, 0.2633], ["H", 0.6667, 0.1667, 0.2633], ["H", 0.8333, 0.5, 0.2633], ["H", 0.0, 0.8333, 0.2633], ["H", 1.0, 0.3333, 0.2633], ["O", 0.631, 0.0015, 0.8701], ["Hf", 0.3651, 0.9588, 0.7379], ["B", 0.2534, 0.6207, 0.7363], ["O", 0.5229, 0.6698, 0.6971], ["B", 0.732, 0.5409, 0.6624], ["B", 0.9523, 0.4262, 0.9294], ["O", 0.6679, 0.7812, 0.6547], ["O", 0.5424, 0.7512, 0.7868], ["O", 0.1633, 0.4243, 0.8531], ["B", 0.9296, 0.1062, 0.9497], ["Hf", 0.7873, 0.0754, 0.8365], ["O", 0.6567, 0.8429, 0.8332], ["O", 0.526, 0.9921, 0.964], ["O", 0.8002, 0.1233, 0.6533], ["O", 0.7318, 0.7222, 0.9271], ["O", 0.4364, 0.9214, 0.8318], ["O", 0.5925, 0.2797, 0.7842], ["O", 0.1161, 0.1347, 0.6991], ["O", 0.6879, 0.9063, 0.9187], ["Hf", 0.0483, 0.2735, 0.8809], ["B", 0.4731, 0.3537, 0.9477], ["O", 0.2586, 0.9464, 0.8761], ["Hf", 0.8905, 0.6407, 0.8225], ["B", 0.997, 0.6571, 0.6625], ["O", 0.5479, 0.3701, 0.922], ["O", 0.2148, 0.5658, 0.7074], ["O", 0.6435, 0.0051, 0.693], ["O", 0.7872, 0.7977, 0.8732], ["Hf", 0.102, 0.9339, 0.7827], ["O", 0.1656, 0.1932, 0.8593], ["Hf", 0.2695, 0.5705, 0.9205], ["O", 0.4334, 0.9688, 0.7816], ["O", 0.9665, 0.9791, 0.7577], ["O", 0.547, 0.1233, 0.7358], ["B", 0.1542, 0.2992, 0.934], ["O", 0.233, 0.3651, 0.9099], ["Hf", 0.65, 0.1419, 0.7733], ["O", 0.9626, 0.0183, 0.9621], ["O", 0.6214, 0.2433, 0.8784], ["O", 0.651, 0.2727, 0.9642], ["B", 0.6616, 0.052, 0.6653], ["O", 0.9989, 0.0243, 0.6533], ["O", 0.6756, 0.4099, 0.6518], ["Hf", 0.9856, 0.1937, 0.6798], ["B", 0.6895, 0.812, 0.9384], ["O", 0.218, 0.7229, 0.9103], ["O", 0.8788, 0.2699, 0.861], ["B", 0.6231, 0.8555, 0.805], ["O", 0.2334, 0.9092, 0.8108], ["O", 0.2689, 0.0226, 0.7065], ["O", 0.2947, 0.0898, 0.7605], ["O", 0.6952, 0.997, 0.7964], ["O", 0.0293, 0.9286, 0.882], ["O", 0.9479, 0.8586, 0.7126], ["O", 0.0553, 0.4422, 0.909], ["Hf", 0.4141, 0.2447, 0.7954], ["Hf", 0.2093, 0.3268, 0.8249], ["O", 0.0211, 0.1863, 0.9263], ["Hf", 0.615, 0.8155, 0.8792], ["O", 0.4334, 0.4131, 0.8213], ["O", 0.4364, 0.4499, 0.649], ["O", 0.6859, 0.5738, 0.8169], ["O", 0.1875, 0.1294, 0.8046], ["B", 0.5721, 0.4965, 0.8342], ["B", 0.2681, 0.4076, 0.7587], ["O", 0.3358, 0.6554, 0.6506], ["O", 0.1081, 0.7998, 0.6555], ["O", 0.368, 0.7725, 0.7348], ["B", 0.3674, 0.929, 0.8086], ["Hf", 0.4732, 0.0536, 0.8667], ["O", 0.3934, 0.1479, 0.8367], ["O", 0.4741, 0.0269, 0.9124], ["O", 0.5865, 0.4896, 0.8635], ["B", 0.9833, 0.4851, 0.6803], ["O", 0.8648, 0.6481, 0.6509], ["Hf", 0.5442, 0.7447, 0.744], ["O", 0.1606, 0.3001, 0.7378], ["B", 0.8798, 0.8725, 0.7365], ["B", 0.8032, 0.3175, 0.844], ["O", 0.1387, 0.597, 0.7555], ["B", 0.9035, 0.9215, 0.8757], ["Hf", 0.3226, 0.5286, 0.6797], ["O", 0.3748, 0.2231, 0.958], ["O", 0.8177, 0.447, 0.8457], ["Hf", 0.2827, 0.2122, 0.7262], ["O", 0.028, 0.6907, 0.8552], ["O", 0.3841, 0.3515, 0.694], ["O", 0.8174, 0.3492, 0.9187], ["O", 0.9876, 0.8643, 0.8198], ["O", 0.178, 0.3778, 0.7841], ["O", 0.3357, 0.6878, 0.9575], ["O", 0.9867, 0.6517, 0.7849], ["B", 0.8207, 0.6752, 0.9344], ["O", 0.6507, 0.9588, 0.7417], ["O", 0.3695, 0.3555, 0.7612], ["Hf", 0.6867, 0.4316, 0.8916], ["O", 0.2015, 0.88, 0.9597], ["O", 0.8525, 0.2446, 0.7635], ["O", 0.5467, 0.0267, 0.6507], ["O", 0.149, 0.8183, 0.7533], ["O", 0.5026, 0.4764, 0.961], ["O", 0.9778, 0.1774, 0.8127], ["Hf", 0.3509, 0.8734, 0.9405], ["Hf", 0.6589, 0.1567, 0.9354], ["O", 0.7248, 0.2145, 0.8234], ["O", 0.8669, 0.0965, 0.7161], ["O", 0.344, 0.1974, 0.6531], ["O", 0.902, 0.0467, 0.8709], ["O", 0.4326, 0.6696, 0.8954], ["O", 0.1564, 0.3449, 0.6558], ["O", 0.8719, 0.6314, 0.91], ["O", 0.6408, 0.8018, 0.9651], ["O", 0.9972, 0.4821, 0.9562], ["O", 0.8669, 0.6709, 0.961], ["O", 0.9743, 0.5975, 0.6915], ["B", 0.6258, 0.6864, 0.6769], ["O", 0.0161, 0.5392, 0.6501], ["Hf", 0.075, 0.768, 0.8922], ["Hf", 0.9905, 0.1935, 0.7685], ["B", 0.724, 0.0246, 0.7171], ["O", 0.9561, 0.3592, 0.6881], ["O", 0.7439, 0.7831, 0.741], ["Hf", 0.091, 0.9531, 0.6838], ["Hf", 0.1768, 0.0222, 0.8462], ["B", 0.3931, 0.3268, 0.6647], ["O", 0.3368, 0.5521, 0.7487], ["B", 0.0908, 0.6813, 0.764], ["O", 0.671, 0.5905, 0.6806], ["O", 0.8308, 0.1422, 0.9586], ["O", 0.1874, 0.3652, 0.9597]]}, "definitions": "The barrier for holes is the channel's valence edge less the insulator's, and that for electrons is the insulator's conduction edge less the channel's. By our own rule, the glass's valence edge passes over one filled level for every 20 anions, which in oxides usually puts it 0.2 to 0.7 eV under the highest, and with nitrogen can put it further. Its conduction edge passes over up to as many empty levels that are spread over fewer than ten atoms.", "run_times": ["r²SCAN and HSE06 on the channel's crystal (4 atoms): 11 s on 16 vCPUs (Intel Xeon).", "melt, quench and vibrations of the glass with PET-MAD, 6 runs (110 atoms): 899 to 1,088 s each on 4 vCPUs (Intel Xeon).", "r²SCAN relaxation of the glass in the DFT code, 6 runs (110 atoms): 247 to 1,365 s each on 16 vCPUs (AMD EPYC, Intel Xeon).", "levels of the glass in the DFT code, once with HSE06 and twice with dielectric-dependent PBE0, 6 runs (110 atoms): 320 to 625 s each on 16 vCPUs (AMD EPYC, Intel Xeon).", "melt and quench of the insulator on the channel with PET-MAD, 10 runs (298 atoms): 925 to 2,507 s each on 16 vCPUs (AMD EPYC, Intel Xeon).", "r²SCAN relaxation of the stack in the DFT code, 10 runs (388 atoms): 523 to 1,309 s each on 16 vCPUs (AMD EPYC, Intel Xeon)."]}